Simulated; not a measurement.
{"formula": "RbBO2", "space_group": "R-3c", "property": "a structure, formation energy and energy above competing phases from up to four learned potentials", "method": {"name": "a look by learned potentials, starting from the crystal as relaxed in r²SCAN", "program": "UPET 0.3.1; MACE 0.3.16; ASE 3.30", "run_in": "the learned potential PET-MAD", "as_run": ["Learned potentials relaxed the crystal again, with its symmetry kept, so the structure and all values here come from their relaxations and not from DFT's. They give no moments and no gap. This is PET-MAD's structure."], "in_general": "Up to four learned potentials, and not DFT, relax the crystal, its elements and its likeliest competing phases: PET-MAD 1.6 and PET-OMATPES, which learned r²SCAN, and PET-OMat and MACE-MPA-0, which learned PBE. The first that suits it gives the values. None has dispersion or tells magnetic orders apart. For nine in ten dense, nonmagnetic crystals, volume was within 1% of r²SCAN's, and energy above competing phases within 25 meV per atom. ASE relaxes each structure, and our own scripts compare their energies. A gas is taken as a solid, with a fixed correction to r²SCAN's gas in the potentials that learned that functional."}, "notes": ["potential | learned from | space group | volume (Å³ per atom) | formation energy (eV per atom) | height above the lowest mixture (meV per atom)", "Fixed settings of the potentials' relaxations of a crystal and its competing phases, unless a run says otherwise: BFGS moves the atoms and the cell together, in steps of up to 0.15 Å, until the forces are under 0.003 eV/Å or ten energies in a row lie within 0.04 meV per atom. It stops after 300 steps, or fewer in a cell of over 20 atoms, and has then settled only if its energy moved by under 2 meV per atom in the last fifth of those steps."], "values": {"volume_in_a_learned_potential_at_its_own_relaxed_structure_in_Å³_per_atom": 16.09, "formation_energy_in_a_learned_potential_at_its_own_relaxed_structures_in_eV_per_atom": -2.456, "energy_above_competing_phases_in_a_learned_potential_at_its_own_relaxed_structures_in_meV_per_atom": -52}, "structure": {"cell": {"a": 13.178, "c": 7.719}, "sites": [["Rb", "18e", 0.4388, 0, 0.25], ["B", "18e", 0.1097, 0, 0.25], ["O", "18e", 0.2096, 0, 0.25], ["O", "18e", 0.8952, 0, 0.25]], "relaxed_in": "r²SCAN", "starting_structure": "a measured one from the Crystallography Open Database"}, "notes_on_the_results": {"notes": ["Learned potentials relaxed the crystal again, with its symmetry kept, so the structure and all values here come from their relaxations and not from DFT's. They give no moments and no gap. This is PET-MAD's structure.", "Relaxed RbBO₂: space group R-3c, 24 atoms in the primitive cell, 16.09 Å³ per atom, 3.31 g/cm³", "{\"group\": \"R-3c\", \"cell\": {\"a\": 13.213, \"c\": 7.661}, \"sites\": [[\"Rb\", \"18e\", 0.44, 0, 0.25], [\"B\", \"18e\", 0.1093, 0, 0.25], [\"O\", \"18e\", 0.2089, 0, 0.25], [\"O\", \"18e\", 0.8954, 0, 0.25]]}", "Neighbours: Rb has 7 O at 2.89 to 3.05 Å. B has 3 O (1 at 1.32 and 2 at 1.41 Å). O1 has 1 B at 1.32 Å and 5 Rb (2 at 2.89, 2 at 2.98 and 1 at 3.05 Å). O2 has 2 B at 1.41 Å (124° apart) and 2 Rb at 2.91 Å. The shortest Rb–B distance is 3.24 Å and Rb–Rb 3.53 Å.", "PET-MAD | r²SCAN | R-3c | 16.09 | −2.456 | −52", "PET-OMATPES | r²SCAN | R-3c | 16.08 | −2.462 | −51", "PET-OMat | PBE | R-3c | 17.09 | −2.272 | −63", "MACE-MPA-0 | PBE | R-3c | 17.31 | −2.238 | −63", "Each potential's energies are on its own scale. It relaxed the elements too, and the listed phases that were likeliest to compete: 5 compounds of other formulas. In PET-MAD the energy above these competing phases is −52 meV per atom, which is the height above the mixture.", "In each potential, the lowest mixture is 54% Rb₂B₄O₇ (from the Materials Project, space group P-1) and 46% Rb₄B₂O₅ (structure by analogy, space group C2/c), by atoms.", "Relaxing the crystal took 19 steps in PET-MAD, 19 steps in PET-OMATPES (from PET-MAD's result), 20 steps in PET-OMat and 21 steps in MACE-MPA-0."]}, "run_times": {"this_calculation": ["The learned potentials MACE-MPA-0, PET-MAD, PET-OMat and PET-OMATPES, relaxation in each, 11 runs: from 16 s (1 atom) to 3.0 min (88 atoms) on 4 vCPUs, summing to 9.4 min."]}}